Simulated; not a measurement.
{"formula": "Ta3SbS8", "space_group": "P6_3mc", "property": "orbital make-up of the electronic states", "method": {"name": "r²SCAN, with Löwdin's projections of the states", "program": "our DFT code", "known_error": "In our tests on 61 crystals, our DFT code and VASP agreed within 0.05 eV on a centre and 1 point on a share nine times in ten, but another choice of orbitals often changes a share by 10 to 60% of itself, and typically moves a centre by 0.1 eV, or by 0.3 for an early metal's d and 0.7 for a metal's p."}, "notes": ["Our DFT code projects the states on free atoms' orbitals, made orthogonal by Löwdin's method, and our own script averages over energy, so counts and shares are approximate.", "A shell's centre is the mean energy of the middle 80% of its filled states, over all its element's atoms, and its marks are the means around their 10% and 90% points. Its count includes its share of the bonds, so a formally empty shell has one too.", "Energies are from the Fermi level, and states are counted down to −17 eV. A shell may have gaps between its marks, so its centre is a mean and needn't be a level. Weight in a distant band can pull a mark far out, and the centre too.", "Densities of states are of both spins, and are converged to about 5%, except beside narrow peaks and in dips. Those at the Fermi level are averaged over about 0.1 eV, so beside a steep edge they take in its tail.", "The rest of the states lies in shells that aren't named, such as most elements' outer s, or in no orbital, as between the atoms. Most metals' empty p shells aren't projected on, so their neighbours' counts and shares take in part of that weight.", "These states are calculated without spin–orbit coupling, which would split Sb 5p and Ta 5d."], "structure": {"cell": {"a": 6.967, "c": 12.857}, "sites": [["Ta", "6c", 0.1634, 0.8366, 0], ["Sb", "2b", "1/3", "2/3", 0.2394], ["S", "2a", 0, 0, 0.1173], ["S", "2b", "1/3", "2/3", 0.8902], ["S", "6c", 0.1629, 0.8371, 0.3942], ["S", "6c", 0.4996, 0.5004, 0.1165]], "relaxed_in": "r²SCAN", "starting_structure": "a calculated one from the Alexandria database"}, "values": {"filled_shells": {"Ta 5d": {"electrons_per_atom": 3.7, "centre_eV": null, "lower_mark_eV": null, "upper_mark_eV": -0.7}, "Sb 5s": {"electrons_per_atom": 1.8, "centre_eV": -9.04, "lower_mark_eV": -14.7, "upper_mark_eV": -1.7}, "Sb 5p": {"electrons_per_atom": 2.3, "centre_eV": null, "lower_mark_eV": null, "upper_mark_eV": -2.2}, "S 3p": {"electrons_per_atom": 4.5, "centre_eV": -3.8, "lower_mark_eV": -5.9, "upper_mark_eV": -1.8}}, "states_at_the_fermi_level_per_eV_per_atom": 0.31, "mean_states_per_eV_per_atom_in_ranges_from_the_fermi_level": {"−1.5 to 0 eV": 0.25, "−0.3 to 0 eV": 0.38, "0 to 0.3 eV": 0.3, "0 to 1.5 eV": 0.45}, "shares_at_the_fermi_level_percent": {"Ta 5d": 64, "S 3p": 26, "Sb 5p": 4, "Sb 5s": 1, "the rest": 6}, "states_at_the_fermi_level_per_eV_per_atom_of_its_element": {"Ta 5d": 0.79, "Sb 5s": 0.021, "Sb 5p": 0.13, "S 3p": 0.12}}, "ground_state": {"method": "r²SCAN", "program": "our DFT code", "energy_above_hull_meV_per_atom": 47, "magnetic_order": "none"}, "notes_on_the_results": {"notes": ["Part of Ta 5d lies far down, among the s bands, which pull its lower mark down to −10.8 eV, and can pull its centre too, which comes out at −4.30 eV, so neither is given as a value.", "Part of Sb 5p lies far down, among the s bands, which pull its lower mark down to −13.7 eV, and can pull its centre too, which comes out at −6.03 eV, so neither is given as a value.", "Within 1.5 eV of the Fermi level the density of states, per eV and atom and averaged over about 0.1 eV, is highest (0.87) at +1.30 eV. Unaveraged, it is under 0.002, as in a gap or a very light band, from about −1.07 to −0.62 eV."]}, "run_times": {"this_property": ["Our DFT code, r²SCAN single point with density of states (24 atoms, 108 k-points, 605-point k-mesh for the density of states): 41 s on 16 vCPUs (AMD EPYC)."]}}